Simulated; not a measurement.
{"formula": "LaScPd3", "space_group": "P2_1/c", "property": "Bader charges", "method": {"name": "r²SCAN, with Bader's analysis of the density", "program": "our DFT code", "known_error": "In our tests on over 100 crystals, our DFT code's and VASP's mean charges of an element differed by 0.01 e in the median, and by about 0.3 e at most, in perchlorates, where our DFT code's match a calculation with all the electrons."}, "notes": ["Sites are numbered by element in the order of the structure's list, and are given only where an element's atoms differ by 0.05 e or more.", "A Bader charge is not an oxidation state: in a salt it's usually smaller, and in an alloy it also counts how the atoms share the space.", "Our own script averages the atoms' charges, and gives any maximum of the density on a bond between two like atoms of a non-metal or metalloid to those atoms.", "Electrons between the atoms, as in an electride, count as an atom's unless the density has a maximum there."], "structure": {"cell": {"a": 9.848, "b": 5.61, "c": 7.268, "beta": 94.8}, "sites": [["La", "4e", 0.1318, 0.1301, 0.1993], ["Sc", "4e", 0.445, 0.6499, 0.6733], ["Pd", "4e", 0.113, 0.6478, 0.0468], ["Pd", "4e", 0.2872, 0.5664, 0.3648], ["Pd", "4e", 0.3701, 0.1004, 0.511]], "relaxed_in": "r²SCAN", "starting_structure": "a calculated one from the Alexandria database"}, "values": {"mean_charges_e": {"La": 1.45, "Sc": 1.57, "Pd": -1.01}, "charges_of_unlike_sites_e": {"Pd1": -0.89, "Pd2": -1.03, "Pd3": -1.11}, "mean_basin_volumes_Å3": {"La": 21.4, "Sc": 11.2, "Pd": 22.5}}, "ground_state": {"method": "r²SCAN", "program": "our DFT code", "energy_above_hull_meV_per_atom": 61, "magnetic_order": "none"}, "run_times": {"this_property": ["Our DFT code, r²SCAN single point with Bader charges (20 atoms, 240 k-points): 60 s on 16 vCPUs (Intel Xeon)."]}}